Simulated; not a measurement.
{"series": "Binding of P₂O₇⁴⁻, to give M(III) with 1 × pyrophosphate, at a net charge of −1", "what_changes": "the element M", "about": "These values are gathered from the members' own records, and the series may have further members that aren't given here. A pair of members is compared in the methods that have both. The methods disagree on it if two put it in opposite orders, each by more than any stated margin, and it's otherwise too close to tell if one is within that margin. Signs are counted likewise. A percentage is null where the mean size is within the margin. Agreement between methods doesn't show that they're right.", "quantities": [{"quantity": "log₁₀ K of binding, with 12 outer waters", "methods_and_checks": ["Single points in def2-TZVPD and SMD water, with any CCSD(T) in a local approximation (DLPNO) and near its basis limit, on B3LYP-D4's structures and vibrations of the lowest forms that a learned potential proposed, at 25 °C. Any CCSD(T) has ωB97M-V's outer waters. All methods share their arrangements, which scatter by about 6 kJ/mol a solute, so small differences between members may be chance. Against 553 binding constants that were measured, or follow from measured constants, ωB97M-V's values with 12 outer waters were 2.5 powers of ten off on average (50% of their mean size), with a mean error of +1.8. The other methods' average misses were: PBE0-D3(BJ) 3.3, r²SCAN-D4 2.9, CCSD(T) 2.5 (on 131). Between like-charged cases that differ only in the ion or the ligand, the 2741 changes were off by 67% of their measured mean size, and 92% of the 1754 of a power of ten or more had the right sign. Within one oxidation state, the 2708 changes were off by 67% of their measured mean size, and 92% of the 1736 of a power of ten or more had the right sign. The check of ωB97M-V, whose marks were 2 powers of ten, 50% and 85%, was missed."], "members": [{"member": "Al", "note": "[Al(H₂O)₆]³⁺ + P₂O₇⁴⁻ ⇌ [Al(HP₂O₇)(OH)(H₂O)₃]⁻ + 2 H₂O.", "ωB97M-V": 15.0, "PBE0-D3(BJ)": 17.0, "r²SCAN-D4": 15.3}, {"member": "Fe", "note": "[Fe(H₂O)₆]³⁺ + P₂O₇⁴⁻ ⇌ [Fe(HP₂O₇)(OH)(H₂O)₃]⁻ + 2 H₂O.", "ωB97M-V": 15.8, "PBE0-D3(BJ)": 16.3, "r²SCAN-D4": 15.6}, {"member": "Ga", "note": "[Ga(H₂O)₆]³⁺ + P₂O₇⁴⁻ ⇌ [Ga(HP₂O₇)(OH)(H₂O)₃]⁻ + 2 H₂O.", "ωB97M-V": 15.3, "PBE0-D3(BJ)": 16.8, "r²SCAN-D4": 15.0}, {"member": "Ru", "note": "[Ru(H₂O)₆]³⁺ + P₂O₇⁴⁻ ⇌ [Ru(P₂O₇)(H₂O)₄]⁻ + 2 H₂O.", "ωB97M-V": 19.2, "PBE0-D3(BJ)": 19.7, "r²SCAN-D4": 18.7}, {"member": "In", "note": "[In(H₂O)₆]³⁺ + P₂O₇⁴⁻ ⇌ [In(HP₂O₇)(OH)(H₂O)₃]⁻ + 2 H₂O.", "ωB97M-V": 13.3, "PBE0-D3(BJ)": 14.4, "r²SCAN-D4": 13.1}, {"member": "Ce", "note": "[Ce(H₂O)₈]³⁺ + P₂O₇⁴⁻ ⇌ [Ce(P₂O₇)(H₂O)₆]⁻ + 2 H₂O.", "ωB97M-V": 14.8, "PBE0-D3(BJ)": 15.6, "r²SCAN-D4": 15.2}], "agreement": {"margin": 0.5, "all methods": {"on_each_member's_sign": {"agree": 6, "disagree": 0}, "on_each_pair's_order": {"agree": 9, "disagree": 1, "too_close_to_tell": 5}}, "PBE0-D3(BJ) against ωB97M-V": {"on_each_member's_sign": {"agree": 6, "disagree": 0}, "on_each_pair's_order": {"agree": 10, "disagree": 1, "too_close_to_tell": 4}, "mean_difference": 1.07, "mean_absolute_difference_as_percent_of_the_mean_size": 6.9, "mean_absolute_difference_in_changes_between_members_as_percent_of_their_mean_size": 32.9}, "r²SCAN-D4 against ωB97M-V": {"on_each_member's_sign": {"agree": 6, "disagree": 0}, "on_each_pair's_order": {"agree": 9, "disagree": 0, "too_close_to_tell": 6}, "mean_difference": -0.0833, "mean_absolute_difference_as_percent_of_the_mean_size": 2.0, "mean_absolute_difference_in_changes_between_members_as_percent_of_their_mean_size": 19.2}}}, {"quantity": "log₁₀ K of binding, with no outer waters", "methods_and_checks": ["Single points in def2-TZVPD and SMD water, with any CCSD(T) in a local approximation (DLPNO) and near its basis limit, on B3LYP-D4's structures and vibrations of the lowest forms that a learned potential proposed, at 25 °C. Each species' form was chosen by ωB97M-V, allowing for outer waters, and so needn't be its lowest without them, or in another method. Against 553 binding constants that were measured, or follow from measured constants, ωB97M-V's values with no outer waters were 9.3 powers of ten off on average (185% of their mean size), with a mean error of +9.3. The other methods' average misses were: PBE0-D3(BJ) 10.0, r²SCAN-D4 10.1, LC-ωPBE-D3(BJ) 10.4, CCSD(T) 9.1 (on 188). Between like-charged cases that differ only in the ion or the ligand, the 2741 changes were off by 121% of their measured mean size, and 93% of the 1754 of a power of ten or more had the right sign. Within one oxidation state, the 2708 changes were off by 120% of their measured mean size, and 93% of the 1736 of a power of ten or more had the right sign. The check of ωB97M-V, whose marks were 2 powers of ten, 50% and 85%, was missed."], "members": [{"member": "Al", "note": "[Al(H₂O)₆]³⁺ + P₂O₇⁴⁻ ⇌ [Al(HP₂O₇)(OH)(H₂O)₃]⁻ + 2 H₂O.", "ωB97M-V": 46.2, "PBE0-D3(BJ)": 48.0, "r²SCAN-D4": 47.4, "LC-ωPBE-D3(BJ)": 47.2}, {"member": "Fe", "note": "[Fe(H₂O)₆]³⁺ + P₂O₇⁴⁻ ⇌ [Fe(HP₂O₇)(OH)(H₂O)₃]⁻ + 2 H₂O.", "ωB97M-V": 50.2, "PBE0-D3(BJ)": 52.2, "r²SCAN-D4": 53.5, "LC-ωPBE-D3(BJ)": 51.4}, {"member": "Ga", "note": "[Ga(H₂O)₆]³⁺ + P₂O₇⁴⁻ ⇌ [Ga(HP₂O₇)(OH)(H₂O)₃]⁻ + 2 H₂O.", "ωB97M-V": 47.3, "PBE0-D3(BJ)": 49.1, "r²SCAN-D4": 49.1, "LC-ωPBE-D3(BJ)": 48.1}, {"member": "Ru", "note": "[Ru(H₂O)₆]³⁺ + P₂O₇⁴⁻ ⇌ [Ru(P₂O₇)(H₂O)₄]⁻ + 2 H₂O.", "ωB97M-V": 48.9, "PBE0-D3(BJ)": 51.3, "r²SCAN-D4": 52.1, "LC-ωPBE-D3(BJ)": 49.3}, {"member": "In", "note": "[In(H₂O)₆]³⁺ + P₂O₇⁴⁻ ⇌ [In(HP₂O₇)(OH)(H₂O)₃]⁻ + 2 H₂O.", "ωB97M-V": 41.8, "PBE0-D3(BJ)": 43.4, "r²SCAN-D4": 43.6, "LC-ωPBE-D3(BJ)": 42.2}, {"member": "Ce", "note": "[Ce(H₂O)₈]³⁺ + P₂O₇⁴⁻ ⇌ [Ce(P₂O₇)(H₂O)₆]⁻ + 2 H₂O.", "ωB97M-V": 30.0, "PBE0-D3(BJ)": 31.9, "r²SCAN-D4": 32.3, "LC-ωPBE-D3(BJ)": 30.9}], "agreement": {"margin": 0.5, "all methods": {"on_each_member's_sign": {"agree": 6, "disagree": 0}, "on_each_pair's_order": {"agree": 15, "disagree": 0}}, "PBE0-D3(BJ) against ωB97M-V": {"on_each_member's_sign": {"agree": 6, "disagree": 0}, "on_each_pair's_order": {"agree": 15, "disagree": 0}, "mean_difference": 1.92, "mean_absolute_difference_as_percent_of_the_mean_size": 4.3, "mean_absolute_difference_in_changes_between_members_as_percent_of_their_mean_size": 3.8}, "r²SCAN-D4 against ωB97M-V": {"on_each_member's_sign": {"agree": 6, "disagree": 0}, "on_each_pair's_order": {"agree": 15, "disagree": 0}, "mean_difference": 2.27, "mean_absolute_difference_as_percent_of_the_mean_size": 5.1, "mean_absolute_difference_in_changes_between_members_as_percent_of_their_mean_size": 12.3}, "LC-ωPBE-D3(BJ) against ωB97M-V": {"on_each_member's_sign": {"agree": 6, "disagree": 0}, "on_each_pair's_order": {"agree": 15, "disagree": 0}, "mean_difference": 0.783, "mean_absolute_difference_as_percent_of_the_mean_size": 1.8, "mean_absolute_difference_in_changes_between_members_as_percent_of_their_mean_size": 4.8}}}, {"quantity": "the product's shortest bond from the centre to that ligand, in Å", "methods_and_checks": ["B3LYP-D4 in C-PCM water, with no outer waters. Each species' form was chosen by ωB97M-V, allowing for outer waters, and so needn't be its lowest without them, or in another method."], "members": [{"member": "Al", "note": "In [Al(HP₂O₇)(OH)(H₂O)₃]⁻.", "B3LYP-D4": 1.853}, {"member": "Fe", "note": "In [Fe(HP₂O₇)(OH)(H₂O)₃]⁻.", "B3LYP-D4": 1.947}, {"member": "Ga", "note": "In [Ga(HP₂O₇)(OH)(H₂O)₃]⁻.", "B3LYP-D4": 1.953}, {"member": "Ru", "note": "In [Ru(P₂O₇)(H₂O)₄]⁻.", "B3LYP-D4": 1.984}, {"member": "In", "note": "In [In(HP₂O₇)(OH)(H₂O)₃]⁻.", "B3LYP-D4": 2.16}, {"member": "Ce", "note": "In [Ce(P₂O₇)(H₂O)₆]⁻.", "B3LYP-D4": 2.374}]}]}